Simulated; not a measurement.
{"formula": "Sr5Ge2P", "space_group": "I4/mcm", "property": "orbital make-up of the electronic states", "method": {"name": "r²SCAN, with Löwdin's projections of the states", "program": "our DFT code", "known_error": "In our tests on 61 crystals, our DFT code and VASP agreed within 0.05 eV on a centre and 1 point on a share nine times in ten, but another choice of orbitals often changes a share by 10 to 60% of itself, and typically moves a centre by 0.1 eV, or by 0.3 for an early metal's d and 0.7 for a metal's p."}, "notes": ["Our DFT code projects the states on free atoms' orbitals, made orthogonal by Löwdin's method, and our own script averages over energy, so counts and shares are approximate.", "A shell's centre is the mean energy of the middle 80% of its filled states, over all its element's atoms, and its marks are the means around their 10% and 90% points. Its count includes its share of the bonds, so a formally empty shell has one too.", "Energies are from the valence-band top, and states are counted down to −17 eV. A shell may have gaps between its marks, so its centre is a mean and needn't be a level. Weight in a distant band can pull a mark far out, and the centre too.", "The shares of the highest filled and the lowest empty state are means over any states that are degenerate with them. Those within 0.3 eV can differ, since a flatter band nearby can outweigh that state.", "The rest of the states lies in shells that aren't named, such as most elements' outer s, or in no orbital, as between the atoms. Most metals' empty p shells aren't projected on, so their neighbours' counts and shares take in part of that weight.", "The empty d shell of Sr is projected on for the shares, and not for the counts.", "The d shell of Sr is wide enough to take in part of the neighbours' states, so its weight in the filled states can be too high.", "The remaining notes are on the crystal's structure and ground state.", "r²SCAN can choose the wrong magnetic order, or give one to a crystal that really has none."], "structure": {"cell": {"a": 8.125, "c": 15.156}, "sites": [["Sr", "4c", 0, 0, 0], ["Sr", "16l", 0.1737, 0.6737, 0.1449], ["Ge", "8h", 0.3851, 0.8851, 0], ["P", "4a", 0, 0, 0.25]], "relaxed_in": "r²SCAN", "starting_structure": "a calculated one from the Alexandria database"}, "values": {"filled_shells": {"Ge 4s": {"electrons_per_atom": 1.6, "centre_eV": -7.69, "lower_mark_eV": -8.9, "upper_mark_eV": -5.7}, "Ge 4p": {"electrons_per_atom": 4.0, "centre_eV": -1.41, "lower_mark_eV": -3.2, "upper_mark_eV": -0.4}, "P 3p": {"electrons_per_atom": 4.9, "centre_eV": -2.07, "lower_mark_eV": -2.8, "upper_mark_eV": -1.3}}, "shares_within_0.3_eV_of_the_valence_band_top_percent": {"Sr 4d": 47, "Ge 4p": 35, "P 3p": 5, "Ge 4s": 1, "the rest": 12}, "shares_within_0.3_eV_of_the_conduction_band_bottom_percent": {"Sr 4d": 68, "Ge 4p": 5, "P 3p": 2, "Ge 4s": 2, "the rest": 23}, "shares_of_the_highest_filled_state_percent": {"Sr 4d": 61, "P 3p": 12, "Ge 4p": 8, "Ge 4s": 2, "the rest": 17}, "shares_of_the_lowest_empty_state_percent": {"Sr 4d": 48, "Ge 4p": 5, "P 3p": 4, "Ge 4s": 4, "the rest": 39}}, "ground_state": {"method": "r²SCAN", "program": "our DFT code", "energy_above_hull_meV_per_atom": 46, "magnetic_order": "antiferromagnetic"}, "notes_on_the_results": {"notes": ["The remaining notes are on the crystal's structure and ground state.", "Each spin is spread over several atoms or lies between them. The spin density's absolute value adds up to 0.91 μB per formula unit, and the moments within atomic spheres, without their signs, to 0.21. The state that counts as parallel spins has a net moment of 0.98 μB per formula unit."]}, "run_times": {"this_property": ["Our DFT code, r²SCAN single point with density of states, 2 runs (32 atoms, 48 k-points, 196-point k-mesh for the density of states, spin-polarised): 3.0 to 3.7 min each on 16 vCPUs (Intel Xeon).", "Of these, the runs added for the analysis of the shells (methods run: r²SCAN) used 59 vCPU-minutes.", "A calculation may also rest on runs that weren't added for it."]}}